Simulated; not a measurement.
{"property": "capture of carriers at a defect's level", "host": "wurtzite AlN", "formula": "AlN", "space_group": "P6_3mc", "defect": "O on a site of N next to Si on a site of Al", "symbol": "O_N–Si_Al", "level": "(+2/+1)", "series": ["Capture at the levels of O_N–Si_Al in wurtzite AlN", "Capture at the (+2/+1) level of O_N in wurtzite AlN, alone and with a neighbouring defect", "Capture at the (+2/+1) level of Si_Al in wurtzite AlN, alone and with a neighbouring defect"], "method": "Every value is calculated by DFT, and not measured, in our plane-wave PAW DFT code. Each is under its method's name: the screened hybrid HSE06; DD-r²SCAN, which is r²SCAN with a share of 1/ε∞ = 0.236 of unscreened exact exchange; the middle-range hybrid HISS; or plain r²SCAN, whose gap is too narrow. The cell has 160 sites, on r²SCAN's lattice, with one mean-value k-point and smooth cutoffs centred on 510 eV (HSE06 and HISS) and 540 eV (DD-r²SCAN and r²SCAN). Each charge's start came from a search of many sites, shapes and spins in r²SCAN and HSE06, on an earlier build. HSE06 relaxed those starts. To find two states that a downhill path joins, one charge's structure is then given the other charge and relaxed. Each method relaxed both states at those spins, and followed each along the line through the minima, with closed shells kept unpolarised. Lower electronic states were searched for at both minima's structures, and not at the other points. The points take a looser SCF tolerance than the default, which moved a test's energy by under 0.2 meV. Where the carrier leaves its orbital on the defect, the difference of the two curves is extended as a straight line. Levels have Kumagai and Oba's correction (Phys. Rev. B 89, 195205), and count from that method's own band edges. The ions beyond the cell are added, as a second vibration that a point charge displaces, to the relaxation energies, Huang–Rhys factors, light, barriers and cross-sections. Cross-sections follow Alkauskas, Yan and Van de Walle (Phys. Rev. B 90, 075202), on each method's anharmonic curves. All take HSE06's electron–phonon coupling with the bands within 26 meV of the edge, uncorrected for the cell's charge, and a point charge's Sommerfeld factor at HSE06's harmonic mean mass. That analysis is by our own code. There is no spin–orbit coupling, dispersion term, vibrational entropy or narrowing of the gap by vibrations.", "lab_check": {"result": "This kind missed most of the marks that were set before it was compared with measurements. Only its levels passed. The figures are HSE06's, mostly for Si, Ge and GaN, and no gate oxide or silicon nitride was checked.", "levels": "Passed in HSE06 and DD-r²SCAN, and missed in the other two. 55 of 57 were found, and missed by 0.13 eV on average (10% of the gap), and by up to 0.67. DD-r²SCAN's missed by 0.13, HISS's by 0.18 and r²SCAN's by 0.28. Differences within a host missed by 0.14 eV, which is 90% of their mean size, though those over 0.2 eV had the right sign in 93% of pairs. The only three in oxides (Ga₂O₃ and ZnO) were all about 0.4 eV too shallow (34 to 71% of their depth). HSE06's gaps of GaN and AlN are 8% too narrow, and the other hybrids' 5 to 16% too wide. Oxides' gaps may be further off.", "relaxation_energies": "Missed. 20 were too large by 0.17 eV on average (53% of the measured mean), as an offset and not a factor, and the other hybrids' were larger still. In GaN about 0.07 eV of that comes from how the measured ones are defined. Changes within a host were good to 28%, and those over 0.1 eV had the right sign in 96% of pairs. Ten phonon energies were 37% too low, largely as they leave out the ions beyond the cell.", "light": "Missed. All 16 energies were too low, by 0.45 eV on average (17%; DD-r²SCAN's missed by 12% and HISS's by 11%) and by up to 1.3 in ZnO, though changes over 0.2 eV within a host all had the right sign. Ten widths in GaN were within 11% on average, but their order was unreliable.", "cross_sections": "Missed badly. 30 of 44 got a value. The 16 that release under three times their relaxation energy were off by a median factor of 10, and by up to 10⁵. The other 14 were off by a median factor of about 6,000, and by up to 10¹⁰ or more, nearly all too low, as were all 7 at attractive centres.", "barriers": "Missed. The cross-sections' own had a value for only 11, which missed by 0.02 eV on average, or as much as their size. Of the 16 classical barriers on the curves, 8 were under 0.1 eV, and the rest were 0.12 to 2.3 eV. So a high barrier or a small cross-section here doesn't show that the real capture is slow."}, "known_error": "A random sample, of 69 levels of 25 defects, was repeated in HSE06 in a cell about twice as large, at one k-point. In gaps over 2 eV the levels moved by 0.3% of the gap on average, the relaxation energies by 1.5% of their mean and the barriers by 5% of theirs. In narrower gaps those were 1.3%, 7% and 27%, the last mostly in a few cases. Cross-sections typically moved under twofold, but at worst by over 10⁵ (in Ge). By the later, fuller set of those repeats, about one in nine distances between the minima, and one in seven Huang–Rhys factors, moved by 10% or more. Searching 26 crossings in all coordinates changed their barriers by about 20% of their mean, and lowered 5 by over 0.1 eV. In a small cell, VASP's HSE06 repeated 172 sums of the two relaxation energies to 0.3% of their mean in the wider gaps, and to 0.5% in the narrower. In one more it ended in another electronic state, and was 55% higher. A barrier that rests on an extended curve is rough. Searching 61 defects again, with three times the random moves, found a lower state at 7 of their 183 stable charges (4%).", "definitions": "Q is the mass-weighted distance along the straight line from the higher charge's minimum (x = 0) to the lower's (x = 1). A charge's relaxation energy is its energy at the other's structure above its own minimum. Its phonon energy is from the cell's curvature along Q about that minimum, and its Huang–Rhys factor counts the phonons in its relaxation. A barrier on the curves is the least classical energy at which the two states meet, with the carrier at its band's edge. Tunnelling or a crossing off the line can make a real activation energy far lower, and a repulsive centre's field adds to it. Marcus's is (released − λ)²/4λ, for the mean relaxation energy λ, where the two are within twofold. A capture is inverted if it releases more than the final charge's relaxation energy. Light's energies are vertical ones, between the level and that band's edge. They're given where they lie in the gap and both charges keep the carrier on the defect, and don't show that it glows. A width is at half height, for a Gaussian. It takes one vibration along the line for all those in the cell, and so is narrower than they would give wherever soft and stiff ones both take part. A cross-section is for direct capture by many phonons alone, into one final structure, and is the coefficient over √(3kT/m), with the density-of-states mass. It leaves out capture through excited or hydrogen-like states, other vibrations, Auger capture and light, so a real one can be far larger. The carrier is taken to be in its band, though many oxides trap holes by themselves. A host's atom between the sites, with an empty site beside it, has sometimes just swung aside by about 1 Å, with its bonds whole. A small v is a vacancy.", "notes_with_values_in_HSE06_unless_they_name_another_method": ["Some of these results are doubtful; see the notes after them."], "band_gap_eV": {"HSE06": 5.59, "DD-r²SCAN": 6.65, "HISS": 6.62, "r²SCAN": 4.91}, "level_above_valence_band_eV": {"HSE06": 3.99, "DD-r²SCAN": 4.42, "HISS": 4.51, "r²SCAN": 3.35}, "distance_between_the_minima_u½Å": {"HSE06": 3.25, "DD-r²SCAN": 3.34, "HISS": 3.38, "r²SCAN": 3.22}, "longest_move_of_an_atom_Å": {"HSE06": 0.66, "DD-r²SCAN": 0.68, "HISS": 0.69, "r²SCAN": 0.66}, "part_of_each_relaxation_energy_from_ions_beyond_the_cell_eV": 0.2, "states": [{"charge": 2, "net_spin_μB": 0, "structure_in_HSE06": "One O lies on a 4-fold site of N, with 1 Si at 1.81 Å and 3 Al at 2.04 to 2.07 Å. One Si lies on a 4-fold site of Al, with 3 N at 1.74 to 1.75 Å and 1 O at 1.81 Å. Those two atoms are 1.81 Å apart.", "relaxation_energy_eV": {"HSE06": 2.14, "DD-r²SCAN": 2.21, "HISS": 2.29, "r²SCAN": 2.06}, "phonon_energy_meV": {"HSE06": 61, "DD-r²SCAN": 61, "HISS": 62, "r²SCAN": 59}, "Huang_Rhys_factor": {"HSE06": 34.0, "DD-r²SCAN": 35.0, "HISS": 35.0, "r²SCAN": 33.0}}, {"charge": 1, "net_spin_μB": 1, "structure_in_HSE06": "One O lies 0.52 Å from a 4-fold site of N, with 3 Al at 1.82 Å. One Si lies on a 4-fold site of Al, with 3 N at 1.78 Å. Those two atoms are 2.60 Å apart.", "relaxation_is_a_rough_one_from_an_extended_curve_in": "HSE06, DD-r²SCAN, HISS and r²SCAN", "relaxation_energy_eV": {"HSE06": 1.8, "DD-r²SCAN": 2.22, "HISS": 2.28, "r²SCAN": 1.88}, "phonon_energy_meV": {"HSE06": 42, "DD-r²SCAN": 43, "HISS": 44, "r²SCAN": 42}, "Huang_Rhys_factor": {"HSE06": 40.0, "DD-r²SCAN": 49.0, "HISS": 49.0, "r²SCAN": 42.0}}], "electron_capture": {"reaction": "O_N–Si_Al(+2) + e⁻ → O_N–Si_Al(+1)", "centre": "attractive", "energy_released_eV": {"HSE06": 1.6, "DD-r²SCAN": 2.23, "HISS": 2.11, "r²SCAN": 1.56}, "barrier_rests_on_an_extended_curve_in": "HSE06, DD-r²SCAN, HISS and r²SCAN", "barrier_on_the_curves_eV": {"HSE06": 0.01, "DD-r²SCAN": 0.0, "HISS": 0.01, "r²SCAN": 0.03}, "Marcus's_barrier_eV": {"HSE06": 0.02, "DD-r²SCAN": 0.0, "HISS": 0.0, "r²SCAN": 0.02}, "absorbed_light_that_frees_the_carrier_eV": {"HSE06": 3.74, "DD-r²SCAN": 4.43, "HISS": 4.4, "r²SCAN": 3.61}, "doubts_on_the_cross_section": "A value over 1.4e-13 cm² passes what s-wave scattering allows at 300 K, so it only shows that the capture is very fast.", "direct_multiphonon_cross_section_at_300_K_cm²": {"HSE06": 2.1e-12, "DD-r²SCAN": 2.6e-12, "HISS": 2.3e-12, "r²SCAN": 1.3e-12}, "its_range_among_the_hybrids_in_decades": 0.1, "in_HSE06": {"coupling_eV_per_u½Å": 0.1, "coupling_taken_at": "O_N–Si_Al(+1)", "Sommerfeld_factor_at_300_K": 22.0, "coefficient_at_300_K_cm³_per_s": 4.5e-05, "cross_section_cm²": {"150 K": 4.5e-12, "450 K": 1.3e-12}, "its_activation_energy_near_300_K_eV": -0.03}}, "hole_capture": {"reaction": "O_N–Si_Al(+1) + h⁺ → O_N–Si_Al(+2)", "centre": "repulsive", "energy_released_eV": {"HSE06": 3.99, "DD-r²SCAN": 4.42, "HISS": 4.51, "r²SCAN": 3.35}, "Marcus's_barrier_eV": {"HSE06": 0.52, "DD-r²SCAN": 0.55, "HISS": 0.54, "r²SCAN": 0.24}, "emitted_light_eV": {"HSE06": 1.86, "DD-r²SCAN": 2.22, "HISS": 2.22, "r²SCAN": 1.29}, "its_width_at_0_K_eV": {"HSE06": 0.6, "DD-r²SCAN": 0.6, "HISS": 0.61, "r²SCAN": 0.59}, "direct_multiphonon_cross_section_at_300_K_cm²": {"HSE06": "under 1e-24", "DD-r²SCAN": "under 1e-24", "HISS": "under 1e-24", "r²SCAN": 4.7e-23}, "in_HSE06": {"coupling_eV_per_u½Å": 0.015, "coupling_taken_at": "O_N–Si_Al(+1)", "Sommerfeld_factor_at_300_K": 0.0011}}, "agreement_between_methods": {"the_level_lies": {"in the gap's upper half": "HSE06, DD-r²SCAN, HISS and r²SCAN"}, "the_lower_barrier_on_the_curves_is": {"the electron's": "HSE06, DD-r²SCAN, HISS and r²SCAN"}, "the_electron's_capture_is": {"not inverted": "HSE06, HISS and r²SCAN", "inverted": "DD-r²SCAN"}, "the_hole's_capture_is": {"inverted": "HSE06, DD-r²SCAN, HISS and r²SCAN"}, "range_of_λ_among_the_hybrids_as_percent_of_its_mean": 15}, "atoms_in_HSE06": {"orbital_that_takes_the_carrier": "By Löwdin's projections at x = 0.5 and one k-point, which can make like atoms differ, it has 43% on Si1 (mostly p), 14% on O1 (mostly p) and 5% on N3 (mostly p), and 3% on the half of the atoms that is furthest from the defect.", "bonds_and_near_distances_that_change_most_Å_from_+2_to_+1": ["O1–Si1 1.812 → 2.603", "Al3–O1 2.073 → 1.823", "O1–Al2 2.037 → 1.820", "Al1–O1 2.035 → 1.819", "Al4–N1 1.973 → 1.916", "N2–Al5 1.972 → 1.916"], "columns": "atom | place at x = 0, in Å from the defect's middle | move to x = 1, in Å | moments at x = 0 and 1, in μB | Bader charges likewise", "nearest_atoms": ["O1 | 0.74 -0.43 -0.29 | 0.53 -0.31 -0.24 | 0.00 0.14 | -1.77 -1.75", "Si1 | -0.74 0.43 0.29 | -0.09 0.06 0.08 | 0.00 0.43 | 3.15 2.38", "N1 | -0.67 2.07 -0.30 | -0.08 0.08 0.03 | 0.00 0.06 | -2.45 -2.46", "N2 | -2.13 -0.45 -0.30 | -0.09 0.03 0.03 | 0.00 0.06 | -2.45 -2.46", "N3 | -0.67 0.39 2.04 | -0.09 0.06 0.11 | 0.00 0.08 | -2.45 -2.47", "Al1 | 0.85 -2.38 0.29 | 0.07 0.02 -0.05 | 0.00 0.02 | 2.49 2.50", "Al2 | 2.49 0.45 0.29 | 0.01 -0.08 -0.05 | 0.00 0.02 | 2.49 2.50", "Al3 | 0.85 -0.49 -2.36 | 0.08 -0.05 0.05 | 0.00 0.01 | 2.49 2.50", "Al4 | -2.26 3.09 0.28 | -0.04 0.04 0.01 | 0.00 0.01 | 2.48 2.48", "Al5 | -3.81 0.41 0.27 | -0.03 0.01 0.01 | 0.00 0.01 | 2.48 2.48"]}, "curves_in_HSE06": {"columns": "x | Q in u½Å | the cell's energy in eV above its own minimum, of O_N–Si_Al(+2) | of O_N–Si_Al(+1). Brackets mark a point that the curve leaves out, as one charge's electrons are changing their state there or before it, and a dash one that wasn't obtained.", "points": ["-0.53 | -1.71 | 2.679 | (3.548)", "-0.43 | -1.38 | 1.467 | (2.437)", "-0.31 | -1.01 | 0.647 | (1.712)", "-0.21 | -0.68 | 0.249 | (1.372)", "0.00 | 0.00 | 0.000 | (1.125)", "0.17 | 0.54 | 0.098 | (1.031)", "0.33 | 1.08 | 0.333 | 0.820", "0.50 | 1.63 | 0.652 | 0.519", "0.67 | 2.17 | 1.030 | 0.243", "0.83 | 2.71 | 1.460 | 0.061", "1.00 | 3.25 | 1.938 | 0.000", "1.25 | 4.07 | 2.746 | 0.137", "1.53 | 4.97 | 3.770 | 0.587", "1.83 | 5.94 | 5.031 | 1.389", "2.15 | 6.98 | 6.599 | 2.603"]}, "host_crystal": {"primitive_cell_Å": ["3.1071 0.0000 0.0000", "-1.5536 2.6908 0.0000", "0.0000 0.0000 4.9789"], "supercell_matrix": [[-4, 0, 0], [1, -2, 2], [2, 5, 0]], "nearest_image_Å": 12.4, "means_over_directions_in_r²SCAN": {"optical_permittivity": 4.24, "static_permittivity": 8.23, "mean_longitudinal_optical_phonon_meV": 113}, "masses_of_one_band_and_valley_in_HSE06": {"electron": {"density_of_states": 0.3, "harmonic_mean": 0.3}, "hole": {"density_of_states": 1.6, "harmonic_mean": 0.64}}}, "notes_on_the_results": {"notes_with_values_in_HSE06_unless_they_name_another_method": ["This O_N–Si_Al(+2) lies 0.02 eV above the lowest that was found at that charge. The level between the two charges' lowest states is at 4.02 eV from the valence band's edge.", "O_N–Si_Al(+1) is never the lowest charge (a negative U), by at least 0.20 eV: +2 and 0 are equal at 3.82 eV from the valence band's edge.", "In the search for starts this pair at +2 lay above its separated parts at every Fermi level, so there it isn't bound, and would last only while they can't move.", "In HSE06, DD-r²SCAN and HISS the curves leave out one or more points at or between the minima, from where the energy or slope breaks from their trend, so barriers beyond that are less sure.", "In HSE06, DD-r²SCAN, HISS and r²SCAN an atom moves by over 0.6 Å, so one straight vibration describes the change only roughly."]}, "run_times": ["HSE06 relaxation and search for lower electronic states in our DFT code, 3 runs (160 atoms): 19 to 26 s each on one H100.", "HSE06 in our DFT code: both charges' relaxations, the points of both curves, and the searches for lower electronic states (160 atoms): 132 s on one H100.", "HSE06 relaxation of the perfect supercell, and band edges in the primitive cell, in our DFT code (160 atoms): 10 s on one H200.", "HSE06 electron–phonon couplings with the band edges in our DFT code (160 atoms): 100 s on one H100.", "DD-r²SCAN in our DFT code: both charges' relaxations, the points of both curves, and the searches for lower electronic states (160 atoms): 232 s on one H100.", "DD-r²SCAN relaxation of the perfect supercell, and band edges in the primitive cell, in our DFT code (160 atoms): 15 s on one H200.", "HISS in our DFT code: both charges' relaxations, the points of both curves, and the searches for lower electronic states (160 atoms): 216 s on one H100.", "HISS relaxation of the perfect supercell, and band edges in the primitive cell, in our DFT code (160 atoms): 26 s on one H200.", "r²SCAN in our DFT code: both charges' relaxations, the points of both curves, and the searches for lower electronic states (160 atoms): 663 s on 32 vCPUs (AMD EPYC 9755).", "r²SCAN relaxation of the perfect supercell, and band edges in the primitive cell, in our DFT code (160 atoms): 20 s on one H200."]}